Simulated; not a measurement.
{"subject": "Diffusion of one Ir adatom on Pt(111) under 3% of biaxial compression", "series": ["Adatoms on Pt(111) under 3% of biaxial compression, in which the adatom changes", "Ir adatoms on Pt(111), under strain, in which the biaxial strain changes"], "substrate": "The cell has Pt₆₄ and one adatom, in 10.77 × 10.77 Å at 60°, and is 22.3 Å high. It was cut from the fcc crystal (a = 3.926 Å in r²SCAN+rVV10), with close-packed rows along x, and its lowest 32 atoms are held. The clean slab was relaxed in each semilocal method, also from one random shake, which found nothing lower by over 0.02 eV. No other reconstruction was tried, whatever the real face does.", "method": {"r²SCAN+rVV10": "Plane-wave PAW in the DFT code, with a cutoff of 570 eV (the middle of a smooth one), 3 × 3 k-points centred on Γ, Gaussian smearing of 0.15 eV extrapolated to zero, and a dipole correction. Spin is collinear, with a free moment. Each site and saddle is converged to 0.03 eV/Å on DFT's own forces, and each saddle's DFT curvature along its path is negative or nearly zero, unless a doubt says otherwise. Forces had an SCF tolerance of 1e-6 eV an atom, which is looser than the default. Each energy had the default, and the program's search for lower electronic states.", "PBEsol": "Converged in the same way at its own lattice constant (-0.2%), with a cutoff of 420 eV. Its points began at r²SCAN+rVV10's, and it had no search of its own for other sites or paths.", "RPBE": "Converged in the same way at its own lattice constant (+1.7%), with a cutoff of 420 eV. Its points began at r²SCAN+rVV10's, and it had no search of its own for other sites or paths.", "search": "The learned potential PET-MAD-S v1.6.0, corrected to this case's 39 r²SCAN+rVV10 points, proposed the structures. From 6 unlike places it found 4 sites and traced 5 paths between sites, and 6 exchanges with one surface atom, of which DFT followed the lowest if it came within about 0.6 eV of the hops. Every energy here is DFT's, but which sites a saddle joins, and the stability of each point in other directions, rest on that corrected potential. An exchange that DFT didn't follow can still end far below the adatom's lowest site.", "left_out": "The energies have no zero-point or thermal part, and no spin–orbit coupling. The cell is neutral, and the surface has no defects but those named."}, "known_errors": ["No measurement on a strained, capped, alloyed or partly covered metal was compared. Against 87 measured barriers on flat faces, mostly of metals, r²SCAN+rVV10's median error is 26% (0.08 eV), more often too high than too low, which misses our mark of 20%. Between cases that share an adatom or a substrate and differ by over 0.1 eV, it has the right order in 169 of 186 pairs, with a mean error of 47% of the mean difference. The measurements have errors too, and those of different laboratories sometimes differ severalfold. On the 67 that all three have, the median errors are 25% in r²SCAN+rVV10, 26% in PBEsol and 19% in RPBE.", "Against 26 measured adsorption energies of metal atoms, nearly all on metals, r²SCAN+rVV10's median error is 26% (0.53 eV; always guessing the measured median gives 15%), and it binds too strongly in 21. That misses our mark of 10%.", "A harder search from other starts, begun on another potential, was made for 24 random cases of this sort. It changed none of 31 barriers by over 0.03 eV, and 2 more had a value in only one of the searches. Rearranged structures are only met by chance, and it met one over 0.1 eV below the usual search's lowest in 1 of those cases. In one its lowest site was 1.6 eV (20%) higher.", "In 15 random cases on flat metals, two more layers with a finer k-mesh and more vacuum changed barriers by a mean of 0.01 eV (2% of their mean size) and at most 0.03 eV, and adsorption energies by a mean of 0.04 eV (1% or less of their mean size) and at most 0.14 eV. In 1 case the larger cell gave no barrier. In one more the two cells' lowest sites were unlike structures, 2.8 eV apart.", "In 11 random cases on flat metals, a wider cell changed barriers by a mean of 0.01 eV (3% of their mean size) and at most 0.07 eV, and adsorption energies by a mean of 0.04 eV (1% of their mean size) and at most 0.11 eV. In one more the two cells' lowest sites were unlike structures, 1.1 eV apart."], "meanings": "An adsorption energy is from the clean slab and the free atom, and is negative where the atom binds. A barrier for hopping is the highest saddle on the lowest route that was found from the adatom's lowest site to a copy of it, less that site's energy. A structure counts as rearranged, and not as a site, if an atom of the slab has left its place, or if the adatom lies over 2 Å below where it would touch the slab from above (by covalent radii).", "doubts": ["Some of these results are doubtful; see the notes after them."], "energies_eV": {"barrier for hopping, in the easiest direction": {"r²SCAN+rVV10": 0.178, "PBEsol": 0.219, "RPBE": 0.206}, "adsorption energy": {"r²SCAN+rVV10": -4.655, "PBEsol": -5.251, "RPBE": -3.957}}, "agreement_between_methods": ["The barrier for hopping spans 0.041 eV among these 3 methods, or 20% of their mean size.", "The adsorption energy spans 1.294 eV among these 3 methods, or 28% of their mean size.", "They agree on the sign of each energy that more than one of them gives."], "rates_per_second": {"about": "At 25, 100, 250 and 400 °C, for crossing one copy of that saddle from the site that its barrier counts from, by transition-state theory with no tunnelling or recrossing. Every method takes r²SCAN+rVV10's prefactors, which treat the adatom alone, on a held slab, as a quantum harmonic oscillator. The prefactors haven't been checked against measurements, and an error of 0.1 eV in a barrier changes a rate 49-fold at 25 °C and 5.6-fold at 400 °C.", "hopping, in the easiest direction": {"prefactor": "1.3e12, 1.3e12, 1.3e12, 1.3e12 (from vibrations of 1.8, 2.1 and 4.5 THz at the site, and 2.8 and 4.5 THz across the saddle)", "r²SCAN+rVV10": "1.3e9, 5.2e9, 2.5e10, 6.1e10", "PBEsol": "2.6e8, 1.5e9, 1.0e10, 3.0e10", "RPBE": "4.4e8, 2.2e9, 1.4e10, 3.8e10", "fastest_over_slowest": "4.9, 3.6, 2.5, 2"}}, "routes_in_r²SCAN+rVV10": {"barrier for hopping, in the easiest direction": "Routes of this height span the whole plane. On the corrected potential one of them has 4 moves, of 0.5, 1.0, 1.0 and 0.5 Å, and advances by (-1.3, 2.3) Å."}, "sites_and_saddles_in_r²SCAN+rVV10": {"lowest site": {"place": "an fcc hollow (above no atom of the second layer)", "nearest_neighbours_A": "2 Pt at 2.47, 1 Pt at 2.49", "height_over_the_clean_slab's_outermost_atom_A": 1.9, "most_displaced_atom_of_the_slab": "Pt, by 0.10 Å", "adatom's_Bader_charge_e": 0.15, "adatom's_Hirshfeld_moment_muB": 1.32, "cell's_moment_muB": 3.07, "change_in_the_work_function_eV": -0.67, "atoms_around_the_adatom_A": "Ir 0.00 0.00 0.00; Pt 0.02 1.63 -1.85; Pt -1.41 -0.84 -1.85; Pt 1.43 -0.83 -1.86; Pt -2.69 1.55 -1.91; Pt 2.72 1.55 -1.91; Pt 0.01 -3.14 -1.92"}, "saddle of the hop": {"energy_over_the_lowest_site_eV": 0.178, "place": "0.4 Å from a bridge", "nearest_neighbours_A": "2 Pt at 2.46, 1 Pt at 2.61", "height_over_the_clean_slab's_outermost_atom_A": 1.91, "most_displaced_atom_of_the_slab": "Pt, by 0.23 Å", "adatom's_Bader_charge_e": 0.17, "adatom's_Hirshfeld_moment_muB": 1.56, "cell's_moment_muB": 3.17, "change_in_the_work_function_eV": -0.62, "adatom's_rough_share_of_the_motion_along_the_path": 0.65, "atoms_around_the_adatom_A": "Ir 0.00 0.00 0.00; Pt -1.01 1.08 -1.96; Pt 0.43 -1.42 -1.96; Pt 1.73 1.00 -1.68; Pt -2.29 -1.32 -1.78; Pt 0.39 3.36 -1.90; Pt 3.11 -1.34 -1.90"}, "other site 1": {"energy_over_the_lowest_site_eV": 0.056, "nearest_neighbours_A": "2 Pt at 2.49, 1 Pt at 2.50", "height_over_the_clean_slab's_outermost_atom_A": 2.01, "most_displaced_atom_of_the_slab": "Pt, by 1.03 Å, with its neighbours 1 Ir at 2.49, 1 Pt at 2.66, 1 Pt at 2.67, 2 Pt at 2.72, 1 Pt at 2.78, 2 Pt at 2.79, 1 Pt at 2.80 Å", "adatom's_Bader_charge_e": 0.14, "adatom's_Hirshfeld_moment_muB": 1.72, "cell's_moment_muB": 3.16, "change_in_the_work_function_eV": -0.7, "atoms_around_the_adatom_A": "Ir 0.00 0.00 0.00; Pt -1.37 0.82 -1.90; Pt 1.42 0.80 -1.88; Pt 0.05 -1.62 -1.90; Pt -2.68 -1.56 -1.95; Pt 0.03 3.14 -1.95; Pt 2.75 -1.57 -1.95"}, "other site 2": {"energy_over_the_lowest_site_eV": 0.139, "place": "an hcp hollow (above an atom of the second layer)", "nearest_neighbours_A": "1 Pt at 2.49, 2 Pt at 2.50", "height_over_the_clean_slab's_outermost_atom_A": 1.94, "most_displaced_atom_of_the_slab": "Pt, by 0.08 Å", "adatom's_Bader_charge_e": 0.18, "adatom's_Hirshfeld_moment_muB": 1.71, "cell's_moment_muB": 3.88, "change_in_the_work_function_eV": -0.65, "atoms_around_the_adatom_A": "Ir 0.00 0.00 0.00; Pt 1.40 0.80 -1.89; Pt -1.42 0.80 -1.90; Pt -0.01 -1.63 -1.90; Pt -0.01 3.12 -1.94; Pt 2.70 -1.58 -1.94; Pt -2.73 -1.58 -1.94"}}, "clean_surface": {"work_function_eV": {"r²SCAN+rVV10": 5.86, "PBEsol": 5.83, "RPBE": 5.59}, "top_layer's_d_band_centre_from_the_Fermi_level_eV": {"r²SCAN+rVV10": {"Pt": -2.46}}}, "free_atom": {"moment_muB": {"r²SCAN+rVV10": 3.0, "PBEsol": 3.0, "RPBE": 3.0}}, "notes_on_the_results": {"doubts": ["At the other site 1 an atom far from the adatom has moved by 0.5 Å, so its energy probably depends on the cell's size.", "For the clean slab, the program warned in r²SCAN+rVV10 that it couldn't rule out a lower magnetic state."]}, "run_times": ["r²SCAN+rVV10 relaxation of a bulk metal in the DFT code (1 atoms): 10 s on 8 vCPUs (AMD EPYC).", "r²SCAN+rVV10 relaxation of a clean slab (64 atoms): 1,157 s on 16 vCPUs (AMD EPYC).", "search for sites and paths on the learned potential PET-MAD-S v1.6.0 (65 atoms): 1,081 s on 8 vCPUs (AMD EPYC).", "r²SCAN+rVV10 single points that steer the search in the DFT code, 6 runs (65 atoms): 16 to 30 s each on one H100.", "search for sites and paths on the learned potential PET-MAD-S v1.6.0, corrected to the DFT points so far, 5 runs (65 atoms): 173 to 982 s each on 8 vCPUs (AMD EPYC, Intel Xeon).", "r²SCAN+rVV10 points that settle a minimum, and its search for lower states, in the DFT code, 5 runs (65 atoms): 65 to 121 s each on one H100.", "r²SCAN+rVV10 points that settle a saddle, and its search for lower states, in the DFT code, 2 runs (65 atoms): 60 to 79 s each on one H100.", "r²SCAN+rVV10 single point of a clean slab, with the search for lower states, in the DFT code (64 atoms): 2,560 s on 16 vCPUs (Intel Xeon).", "r²SCAN+rVV10 states of a free atom in the DFT code (1 atoms): 242 s on 8 vCPUs (AMD EPYC).", "r²SCAN+rVV10 single points for the adatom's vibrations in the DFT code, 2 runs (65 atoms): 43 to 78 s each on one H100.", "PBEsol relaxation of a bulk metal in the DFT code (1 atoms): 7 s on 8 vCPUs (AMD EPYC).", "PBEsol relaxation of a clean slab, 2 runs (64 atoms): 22 to 291 s each on 16 vCPUs (AMD EPYC, Intel Xeon 6975P-C).", "PBEsol single point of a clean slab, with the search for lower states, in the DFT code (64 atoms): 291 s on 16 vCPUs (AMD EPYC 9755).", "PBEsol states of a free atom in the DFT code (1 atoms): 30 s on 8 vCPUs (AMD EPYC).", "PBEsol points that settle a minimum, and its search for lower states, in the DFT code, 3 runs (65 atoms): 34 to 61 s each on one H100.", "PBEsol points that settle a saddle, and its search for lower states, in the DFT code, 2 runs (65 atoms): 50 to 54 s each on one H100.", "RPBE relaxation of a bulk metal in the DFT code (1 atoms): 8 s on 8 vCPUs (AMD EPYC).", "RPBE relaxation of a clean slab, 2 runs (64 atoms): 16 to 419 s each on 16 vCPUs (AMD EPYC, Intel Xeon 6975P-C).", "RPBE single point of a clean slab, with the search for lower states, in the DFT code (64 atoms): 223 s on 16 vCPUs (AMD EPYC).", "RPBE states of a free atom in the DFT code (1 atoms): 49 s on 8 vCPUs (AMD EPYC).", "RPBE points that settle a minimum, and its search for lower states, in the DFT code, 3 runs (65 atoms): 33 to 47 s each on one H100.", "RPBE points that settle a saddle, and its search for lower states, in the DFT code, 2 runs (65 atoms): 66 to 84 s each on one H100."]}